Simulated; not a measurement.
{"step": "SiClF3* → SiF3* + Cl*", "face": "C49-TiSi₂(021)", "about": "Part of a network of reactions for the thermal atomic layer deposition of TiSi2 on itself. The slab was cut from the crystal at rev-vdW-DF2's lattice (a = 3.537, b = 13.585, c = 3.572 Å), and is 8.6 Å thick, with its lowest 56% of atoms held and Si outermost. In rev-vdW-DF2 it had the lowest surface energy, by only 0.1%, of 34 endings of 9 low-index faces that aren't polar, each in its smallest cell, at chemical potentials midway between those of the film's equilibria with its two neighbouring solids. In rev-vdW-DF2's tests of this slab with Cl, CO and an adatom, a finer k-mesh than the energies' moved an energy of adsorption by up to 0.010 eV (0.7%), a wider cell (where the site was the same) by 0.01 eV (0.8%), and more held layers by 0.04 eV (3.3%), where the percentages are of those energies' mean size. By rev-vdW-DF2's static energies this ending would take up more Si even at the film's Si-poor limit, so a lone fragment here binds to a face that would probably be partly covered. The solid TiSi2 of a cycle's reactions is the usual form, against which this one's static energy is -0.015 eV an atom in rev-vdW-DF2. The film is taken to be this form of the crystal, though it may grow in another, or be amorphous.", "method": "Plane-wave PAW DFT in our DFT code. rev-vdW-DF2 made the structures and vibrations, from starts that learned potentials proposed, and r²SCAN+rVV10, optB88-vdW and RPBE are single points on those structures. optB88-vdW is close kin to rev-vdW-DF2, so their agreement shows little, and RPBE has no dispersion, so it binds large fragments too weakly. A star marks what is adsorbed. Each fragment is alone in its cell on a clean face, where a film that grows is crowded and rough. Energies are electronic, with no zero-point energy unless they say so. The slab is Ti30Si60, with its lowest 50 atoms held, in a cell of 1.36 nm² by 27.5 Å, with a dipole correction. Its k-mesh is 2×2 shifted for structures and 3×3 for energies, which are extrapolated from a Gaussian smearing of 0.2 eV. Each energy had a search for lower electronic states. rev-vdW-DF2's also tested for a magnet, and the other methods have spin only where it found one. Wavenumbers are with the slab held still, so by the reduced mass the stretch of a bond to one of its atoms is too low, by up to about half where that atom is much the lighter. Reactants and products are each at their lowest found, and apart, from runs that aren't among those timed here. For a metal complex that any cycle doses, a whole silane, H2, O2, O3 and N2O, that is only among the forms in which it lands from the gas. Free molecules and solids were relaxed in rev-vdW-DF2 too, in cells and meshes of their own, and each method has one cutoff for them and the slab. Atoms count as bonded within 1.22 times the sum of their covalent radii plus 0.1 Å, and hollows of different stacking aren't told apart.", "search": "The learned potential PET-MAD began 18 scans and 40 guesses with the bonds half made, and refined the lowest, which it also tried at 24 other places. Another learned potential climbed from 32 copies of the lowest tops. DFT tried 3 of the lowest paths, and a lower one may exist. Moves between sites and conformers are taken to be faster than the step. One calculator jumped between all these structures, which is the likely cause of any warning on its trajectory's energy.", "known_errors": ["Against 15 barriers of small molecules on Ru, Rh, Ir and NiAl, derived from measurements (three are those of functionals that match molecular beams, one of them RPBE), the mean absolute error was 0.41 eV (46% of the mean size) in rev-vdW-DF2, 0.50 (55%) in r²SCAN+rVV10, 0.35 (39%) in optB88-vdW and 0.16 (18%) in RPBE. On average rev-vdW-DF2 put the 7 from the gas 0.56 eV (77%) too low, the 5 splittings on the surface 0.29 eV (31%) too low and the 3 recombinations 0.28 eV (22%) too high. In rev-vdW-DF2, 29 differences between them of over 0.2 eV (0.87 on average) were 58% off, and 86% had the right sign. So rev-vdW-DF2 missed our pass mark (0.2 eV and 25%, with differences under 50% off and 85% right in sign). RPBE met it. Trends between faces are barely tested. No measured case had a halogen, a precursor or a large ligand, or was on Mo or a silicide.", "A random 162 steps were searched again on PET-MAD alone, about three times as hard and from another seed. In rev-vdW-DF2 its top was over 0.1 eV lower (about 14% of a typical barrier) in 24, and that much higher in 11. Only 10 of the lower ones were converged saddles that lead to the products, and those were at most 0.5 eV lower.", "As a test of the program alone, VASP made r²SCAN+rVV10 single points on the same structures for 1099 steps of smaller fragments without spin. Its barriers differed from our DFT code's by a mean 0.004 eV (0.6% of their mean size), and by at most 0.03."], "outcome": "The top is a saddle that was converged on DFT's forces, with a negative curvature along its mode. DFT relaxations from its two sides gave the structures before and after it. Those could stop at 0.05 eV/Å, so either may be a shelf and no true minimum. The saddle's mode hardly changes the reacting Si–Cl distance, so it's mainly another motion, such as a turn, a slide or an approach to the slab.", "top_above_the_reactants_eV": {"rev-vdW-DF2": 0.39, "r²SCAN+rVV10": 0.42, "optB88-vdW": 0.4, "RPBE": 0.77, "range": "0.38 eV, 77% of their mean size (0.03 eV without RPBE)"}, "top_above_the_free_molecule_eV": {"rev-vdW-DF2": 0.15, "r²SCAN+rVV10": 0.16, "optB88-vdW": 0.08, "RPBE": 0.87, "range": "0.79 eV, 251% of their mean size (0.08 eV without RPBE)", "signs": "agree"}, "reaction_energy_eV": {"rev-vdW-DF2": -1.08, "r²SCAN+rVV10": -1.17, "optB88-vdW": -1.03, "RPBE": -0.6, "range": "0.57 eV, 59% of their mean size (0.14 eV without RPBE)", "signs": "agree"}, "rates": {"about": "By transition-state theory, at kT/h over the highest in free energy of the top and the two sides, with no tunnelling, diffusion or count of equivalent paths. Where two fragments meet, a constant is per site, and is to be multiplied by both coverages. The adsorbate's atoms vibrate harmonically on a rigid slab, with imaginary modes and those under 50 cm⁻¹ raised to that, which understates the entropy of what is loosely bound.", "°C": [200, 300, 400], "forward": {"rev-vdW-DF2_zero_point_change_to_the_top_eV": -0.03, "rev-vdW-DF2_prefactor_over_the_top_at_300_°C_per_s": "6.3e+11", "log10_rate_constant_per_s": {"rev-vdW-DF2": [7.9, 8.6, 9.1], "r²SCAN+rVV10": [7.6, 8.3, 8.9], "optB88-vdW": [7.9, 8.6, 9.1], "RPBE": [3.9, 5.3, 6.3], "range": [4.0, 3.3, 2.8], "range_without_RPBE": [0.3, 0.3, 0.2]}}, "backward": {"rev-vdW-DF2_zero_point_change_to_the_top_eV": -0.01, "rev-vdW-DF2_prefactor_over_the_top_at_300_°C_per_s": "2.9e+12", "log10_rate_constant_per_s": {"rev-vdW-DF2": [-3.2, -0.4, 1.5], "r²SCAN+rVV10": [-4.4, -1.4, 0.6], "optB88-vdW": [-2.6, 0.0, 1.9], "RPBE": [-2.0, 0.5, 2.3], "range": [2.4, 1.9, 1.7], "range_without_RPBE": [1.8, 1.4, 1.3]}}, "from_the_gas": {"about": "Of an ideal gas that is trapped at every collision, and then either leaves or takes this step, on 15 sites a nm².", "collisions_per_site_and_s_at_10_Pa": [7400.0, 6700.0, 6200.0], "log10_chance_per_collision": {"rev-vdW-DF2": [-5.8, -5.3, -5.0], "r²SCAN+rVV10": [-5.8, -5.3, -5.0], "optB88-vdW": [-4.9, -4.6, -4.4], "RPBE": [-13.4, -11.6, -10.3], "range": [8.5, 7.0, 5.9], "range_without_RPBE": [0.9, 0.7, 0.6]}}}, "in_rev-vdW-DF2": {"apart": {"SiClF3*": "no bond to the slab", "Cl*": "Cl to 1 Si and 1 Ti", "SiF3*": "Si to 1 Si"}, "along_the_path": {"before": {"eV_against_the_top_on_the_structures_mesh": -0.39, "parting_Si2–Cl5_Å": 2.02, "bonded": "no bond to the slab"}, "top": {"eV_against_the_top_on_the_structures_mesh": 0.0, "parting_Si2–Cl5_Å": 2.08, "bonded": "F to 1 Ti; Si to 1 Si"}, "after": {"eV_against_the_top_on_the_structures_mesh": -0.94, "parting_Si2–Cl5_Å": 3.5, "bonded": "F to 1 Ti; Si to 1 Si; Cl to 1 Si"}}, "at_the_top": {"bonds_to_the_slab_Å": {"F1–Ti(s)": [2.39], "Si2–Si(s)": [2.72]}, "own_bonds_Å": {"F1–Si2": 1.66, "Si2–F3": 1.6, "Si2–F4": 1.61, "Si2–Cl5": 2.08}, "bader_charge_e": -0.34, "bader_charges_e": {"F1": -0.89, "Si2": 2.99, "F3": -0.86, "F4": -0.84, "Cl5": -0.73}, "work_function_eV": {"clean": 4.95, "with_it": 5.47}, "d_band_centre_of_the_bonded_atoms_when_clean_eV": 1.01, "largest_move_of_a_slab_atom_Å": 0.16, "wavenumbers_cm-1": "60i 34 40 53 95 98 169 194 270 323 379 484 689 817 862", "structure_Å": "F1 0.00 0.00 1.43; Si2 -0.79 -1.21 2.26; F3 -0.10 -2.66 2.24; F4 -0.29 -0.70 3.70; Cl5 -2.83 -1.14 2.63; Ti(s) 0.30 0.24 -0.93; Si(s) -1.46 -1.83 -0.31"}}, "notes": ["SiClF3* is taken as it lands from the gas, with no full bond from its Si to the slab. A form with one may be much lower, and may be the one in which it lands on another face.", "In RPBE the reactant lies above the free molecule at this structure, so that method's rates here mean little."], "run_times": ["a search for a fragment's poses with the learned potential PET-MAD (95 atoms): 644 s on 16 vCPUs (Intel Xeon).", "a search for a step's saddles with the learned potential PET-MAD (95 atoms): 1,681 s on 16 vCPUs (AMD EPYC).", "rev-vdW-DF2 search for a saddle and its ends in our DFT code, with the learned potential PET-MAD choosing the steps, 2 runs (95 atoms): 929 to 3,308 s each on 16 vCPUs (AMD EPYC, Intel Xeon).", "rev-vdW-DF2 relaxation of a slab in our DFT code (90 atoms): 52 s on 16 vCPUs (Intel Xeon).", "rev-vdW-DF2 single point on a slab in our DFT code, with a search for lower electronic states, 3 runs (90 to 95 atoms): 22 to 372 s each on 16 vCPUs (AMD EPYC, Intel Xeon).", "r²SCAN+rVV10 single point on a slab in our DFT code, with a search for lower electronic states, 2 runs (90 to 95 atoms): 124 to 340 s each on 16 vCPUs (AMD EPYC, Intel Xeon).", "optB88-vdW single point on a slab in our DFT code, with a search for lower electronic states, 2 runs (90 to 95 atoms): 68 to 252 s each on 16 vCPUs (Intel Xeon).", "RPBE single point on a slab in our DFT code, with a search for lower electronic states, 2 runs (90 to 95 atoms): 38 to 50 s each on 16 vCPUs (AMD EPYC).", "searches for saddles and their ends with a learned potential, and not DFT (95 atoms): 32 s on one shared H100.", "rev-vdW-DF2 force constants of an adsorbate by finite differences in our DFT code (95 atoms): 714 s on 16 vCPUs (Intel Xeon)."]}